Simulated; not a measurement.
{"formula": "NiCu3", "space_group": "Pm-3m", "property": "surface energy and work function", "of": {"face": "(1 1 1)", "termination": "NiCu3, with NiCu3 at 2.05 Å beneath it as cut"}, "method": {"name": "r²SCAN on a slab", "program": "dft", "known_error": "In our r²SCAN tests, work functions were 0.2 eV too low on average and up to 0.7 (37 faces of 16 crystals), and five elements' mean surface energies within 21% of measurement; compounds' are untested."}, "notes": ["The slab has no spin, so any moment that Ni would take up at the face is left out.", "The surface stress is rough: in our test on one face of a metal, it went from 0.8 to 1.9 N/m with the mesh and the thickness.", "The cut breaks 27.6 Cu–Cu (2.51 Å) and 27.6 Ni–Cu (2.51 Å) bonds per nm², for the two new faces together.", "The slab is bare and stoichiometric. A learned potential (PET-OMat) chose its cut and starting positions, from which r²SCAN relaxed it. A reconstruction may have been missed, and no other thickness was tried."], "values": {"surface_energy_J_per_m2": 1.73, "work_function_eV": 4.89, "tensile_surface_stress_averaged_over_directions_N_per_m": 2.0, "outer_atoms_move_out_from_slab_middle_A": {"Cu": -0.01, "Ni": -0.06}}, "structure": {"cell": {"a": 3.544}, "sites": [["Ni", "1a", 0, 0, 0], ["Cu", "3c", 0, 0.5, 0.5]], "relaxed_in": "r²SCAN", "starting_structure": "an ordered model of a disordered alloy, made by putting other elements into a structure from the Materials Project or the Crystallography Open Database and relaxing it with the learned potential PET-OMat", "slab": {"atoms": 28, "thickness_A": 14.3, "surface_cell": {"a": 5.01, "b": 5.01, "gamma": 60.0}}}, "ground_state": {"method": "r²SCAN", "program": "dft", "energy_above_hull_meV_per_atom": 32, "magnetic_order": "none"}, "notes_on_the_results": {"notes": ["The remaining notes are on the crystal's structure and ground state.", "Another structure of this formula, one built by analogy with a form of PdCu₃, in space group P4/mmm, lies 6 meV per atom below the crystal."]}, "run_times": {"this_property": ["The learned potential PET-OMat, first guess at the structure, which DFT may not use (4 atoms): 14 s on 4 vCPUs (AMD EPYC).", "The learned potential PET-OMat, screening and relaxations of candidate slabs, 3 runs (at most 112 atoms): from 28 s (1 face) to 54 s (8 faces) on 16 vCPUs, summing to 2.1 min.", "r²SCAN relaxation in a fixed cell, 4 runs (cell with vacuum): from 14 s (16 atoms, 121 k-points, 4 steps) to 71 s (48 atoms, 48 k-points, 5 steps) on 16 vCPUs (AMD EPYC), summing to 2.0 min.", "r²SCAN single point, 3 runs (cell with vacuum): from 18 s (28 atoms, 121 k-points) to 83 s (48 atoms, 88 k-points) on 16 vCPUs (AMD EPYC), summing to 2.2 min.", "r²SCAN single point, 5 runs: from 14 s (4 atoms, 4,864 k-points) to 49 s (8 atoms, 2,288 k-points) on 4 vCPUs (AMD EPYC), summing to 2.9 min.", "Together these used 1.9 vCPU-hours.", "These runs were for 4 cuts of its faces together."]}}